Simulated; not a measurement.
{"formula": "Hg2Mn2SF6", "space_group": "Fd-3m", "property": "dielectric response", "method": {"name": "PBEsol+U (U = 3.9 eV on Mn) perturbation theory, at 0 K, in its magnetic order and averaged over that order's domains", "program": "dft", "known_error": "In our tests of PBEsol on magnetic insulators, nearly all with a U, the electronic permittivity was typically 17% above the measured one (17 crystals, whose mean errors ran from 5 to 40%), and the static one typically 15% off, mostly too high, and at worst by about 43% (19, many measured at room temperature)."}, "notes": ["The indices and the reflectance, at normal incidence, hold well below the gap and above the vibrations, and the polarisability is by Clausius and Mossotti's relation.", "Tensors have x along a and y in the plane of a and b, and a Born tensor is that of the atom at its site's listed position, with a row for each direction of the field.", "The listed frequencies are harmonic, at Γ and transverse, with each degenerate set given once, and a negative one is imaginary. Stability away from Γ wasn't calculated.", "The values leave out spin–orbit coupling.", "The remaining notes are on the crystal's structure and ground state.", "In our tests on five chlorides and bromides, the gap in r²SCAN with a U was up to 1.5 eV too narrow. We have tested no fluoride, whose gap may be several eV too narrow.", "r²SCAN+U can choose the wrong magnetic order, or give one to a crystal that really has none."], "caution": "Some of these results are doubtful; see the notes after them.", "values": {"static_permittivity": 24.0, "electronic_permittivity": 3.92, "ionic_permittivity": 20.0, "refractive_index": 1.98, "principal_refractive_indices": [1.98, 1.98, 1.98], "birefringence": 0.0, "reflectance_below_the_gap": 0.108, "electronic_polarisability_Å3_per_formula_unit": 19.5, "static_permittivity_tensor": [[24.0, 0, 0], [0, 24.0, 0], [0, 0, 24.0]], "electronic_permittivity_tensor": [[3.92, 0, 0], [0, 3.92, 0], [0, 0, 3.92]], "born_charges_e": [{"site": "Hg", "mean": 1.93, "tensor": [[1.93, 0.22, 0.22], [0.22, 1.93, 0.22], [0.22, 0.22, 1.93]]}, {"site": "Mn", "mean": 2.46, "tensor": [[2.46, -0.33, -0.33], [-0.33, 2.46, -0.33], [-0.33, -0.33, 2.46]]}, {"site": "S", "mean": -0.62}, {"site": "F", "mean": -1.36, "tensor": [[-1.43, 0, 0], [0, -1.33, -0.11], [0, -0.11, -1.33]]}], "infrared_active_frequencies_cm-1": [43, 68, 134, 157, 263, 344, 370], "permittivity_that_each_adds": [14.2, 0.16, 3.62, 0.18, 1.29, 0.56, 0.05], "other_optical_frequencies_cm-1": [-17, 55, 107, 110, 111, 152, 159, 163, 165, 205, 230, 233, 277, 287, 287, 321, 384, 426], "highest_polar_longitudinal_frequency_cm-1": 393}, "structure": {"origin_choice": 2, "cell": {"a": 11.013}, "sites": [["Hg", "16c", 0, 0, 0], ["Mn", "16d", 0.5, 0.5, 0.5], ["S", "8a", 0.125, 0.125, 0.125], ["F", "48f", 0.4233, 0.125, 0.125]], "relaxed_in": "r²SCAN+U (U = 1.7 eV on Mn)", "starting_structure": "a measured one from the Crystallography Open Database"}, "ground_state": {"method": "r²SCAN+U", "program": "dft", "energy_above_hull_meV_per_atom": 0, "magnetic_order": "antiferromagnetic"}, "notes_on_the_results": {"notes": ["In r²SCAN+U the gap is under 0.3 eV, so the crystal was relaxed again in PBEsol+U, with a U of 3.9 eV on Mn. These results are for that crystal, and the structure that is given is the one from which it began. The new cell is 0.7% smaller, and its gap on the k-mesh is 0.31 eV.", "The least direct gap is only 0.31 eV in PBEsol+U, whose gaps are usually too narrow, so the electronic permittivity and the figures that grow with it may be too large. In our tests r²SCAN's ε∞ was 7% above measurement in GaAs, but 29% in Cu₂O, whose band edge has d states.", "Of the 20.0 that the ions add to the mean permittivity, 14.2 comes from the vibration at 43 cm⁻¹ (kinetic energy 58% Hg, 27% F and 14% Mn) and 3.62 from that at 134 cm⁻¹ (49% F and 47% Mn).", "The lowest optical vibration's kinetic energy is 99% Hg, and the highest one's 100% F.", "The lowest frequency is too near zero to tell whether the crystal would distort, since for such a vibration a real one under 20 cm⁻¹ can't be told from an imaginary one.", "With so narrow a gap the electronic permittivity can be far off.", "The structure's symmetry forbids piezoelectricity."]}, "run_times": {"this_property": ["PBEsol+U single point, 4 runs (22 atoms, spin-polarised): from 8 s (16 k-points, light settings) to 13 s (3×3×3 k-mesh) on 4 vCPUs (AMD EPYC), summing to 42 s.", "PBEsol+U single point, 2 runs (22 atoms, spin-polarised): 13 s (128 k-points) and 14 s (5×5×5 k-mesh) on 16 vCPUs (AMD EPYC).", "PBEsol+U search for the lowest filling of the orbitals, 2 runs (22 atoms, 2×2×2 k-mesh, spin-polarised, light settings): 12 to 13 s each on 4 vCPUs (AMD EPYC).", "PBEsol+U relaxation (22 atoms, 4×4×4 k-mesh, spin-polarised, 5 steps): 22 s on 16 vCPUs (AMD EPYC).", "PBEsol+U single point with band energies, 2 runs (22 atoms, 5×5×5 k-mesh, spin-polarised): 11 s (bands at 4 k-points) and 32 s (bands at 92 k-points) on 16 vCPUs (AMD EPYC).", "PBEsol+U DFPT Γ-point phonons, permittivity and Born charges with their ground state (22 atoms, 5×5×5 k-mesh, further k-points of its own for the field's response, spin-polarised): 11 min on 16 vCPUs (AMD EPYC).", "PBEsol+U DFPT Γ-point phonons with their ground state (22 atoms, 8×8×8 k-mesh, spin-polarised): 17 min on 16 vCPUs (AMD EPYC).", "Together these used 7.9 vCPU-hours."]}}